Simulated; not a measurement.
{"property": "adsorption energy beyond DFT", "adsorbate": "NH3", "adsorbate_name": "ammonia", "adsorbate_formula": "H3N", "surface": "a free sheet of graphene", "series": ["Adsorption of the hydrides of C, N, O and F on a free sheet of graphene, changing the element", "Adsorption of the hydrides of group 15 on a free sheet of graphene, changing the element", "Adsorption of NHx on a free sheet of graphene, changing the number of H", "Adsorption of NH3 on layered materials, changing the material"], "definition": "The energy of the slab with one adsorbate, less those of the relaxed clean slab and the free adsorbate, so that a negative one means binding. It has no zero-point, thermal or spin–orbit term.", "slab": "The sheet has the bulk crystal's lattice, and one atom is held so that it can't drift. Its cell has 50 C, and one adsorbate on one side, which is 0.77 per nm².", "structures": "A value beyond DFT is from single points on r²SCAN+rVV10's lattice and structures, and not at its own minimum. The structure with the adsorbate is the lowest found in which it stays whole, from poses that learned potentials proposed. No atom of it is within bonding distance of the surface, and it has no ordinary hydrogen bond.", "methods": {"RPA": "Exact exchange and the RPA's correlation on PBEsol's orbitals, with PAW, cutoffs of 570 eV for the orbitals and 200 eV for the response, and the DFT code's own corrections for that cutoff and for the mesh. It takes the whole slab, without spin, in a cell 18 Å high, with a shifted 2×2 mesh, and the free adsorbate in a box. The slab has Fermi–Dirac smearing of 0.1 eV.", "the functionals": "Plane-wave PAW DFT, with a dipole correction and Gaussian smearing of 0.2 eV, extrapolated to none. r²SCAN+rVV10 relaxed the slabs at a cutoff of 570 eV with a shifted 3×3 mesh. rev-vdW-DF2 and RPBE-D3 are self-consistent single points on those structures, at 510 eV. D3 is the dftd3 library's, with zero damping for RPBE. The free adsorbate is in a box, at Γ with 0.01 eV of smearing. The DFT code's cutoffs are the middle of a smooth edge, and its single points have its search for lower electronic states. The slab's runs have no spin."}, "known_errors": {"beyond DFT": "Against 7 measured energies of small molecules on graphite, RPA erred by 0.07 eV (24%) on average, nearly all by binding too weakly, which met our marks; r²SCAN+rVV10 erred by 0.01 eV (4%) in the same cases. In tests of convergence alone, a finer mesh or a higher response cutoff moved the RPA by 0.01 eV (1%) on average.", "the functionals": "Against 9 measured energies of hydrocarbons, N₂ and CO on graphite or graphene, r²SCAN+rVV10 passed our check. It missed them by 0.01 eV on average (3% of their mean), and changes between like cases by 0.02 eV (7%). The other methods' errors in the energies were 6% in rev-vdW-DF2 and 6% in RPBE-D3. In 76 adsorptions of molecules on silicon and, less often, its oxide and nitride, mostly weak ones, the mean differences from our values corrected to CCSD(T) were 8% (0.05 eV) for r²SCAN+rVV10, 10% for rev-vdW-DF2, 12% for ωB97M-V, 15% for RPBE-D3 and 17% for HSE06-D3. In 70 random cases, two searches that were at least as thorough as this one differed by over 0.05 eV in five (by up to 1.2 eV, or about 50%), and in a sixth only one of them found a minimum with the molecule whole. So a lower structure is missed in a few per cent or more. In 25 cases, 1.3 to 2 times the area moved the energy by 0.02 eV on average (1%), and 0.19 at most. In 27 cases on nine crystalline faces, a slab half as thick again moved it by 0.01 eV on average (1%) and 0.08 at most, but on rutile TiO₂(110) the thickness moved it by up to 0.3 eV (12%)."}, "adsorption_energy_eV": {"RPA": -0.11, "r²SCAN+rVV10": -0.14, "rev-vdW-DF2": -0.13, "RPBE-D3": -0.14}, "agreement": "All the methods agree on the sign.", "structure": {"about": "In Å, from the slab's nearest atom, with z along the outward normal.", "cell_ang": [[12.274, 0.0, 0.0], [-6.137, 10.629, 0.0], [0.0, 0.0, 17.0]], "adsorbate": ["N -0.77 1.06 3.21", "H -1.55 0.49 2.89", "H 0.06 0.66 2.78", "H -0.68 0.91 4.20"], "nearest_atoms_of_the_slab": ["C 0.00 0.00 0.00", "C -1.23 0.71 -0.01", "C 1.23 0.71 0.01", "C -2.45 0.00 0.00", "C -1.23 2.13 0.00", "C 1.23 2.13 0.01", "C 0.00 -1.42 0.01", "C 0.00 2.83 0.00", "C -2.45 -1.42 0.01", "C -3.68 0.71 0.01", "C 2.46 0.00 0.01", "C -2.45 2.83 0.00"]}, "run_times": ["the RPA on PBEsol's orbitals, in the DFT code, 2 runs (50 to 54 atoms): 115 to 118 s each on one H200.", "the RPA on PBEsol's orbitals, for the free adsorbate, in the DFT code (4 atoms): 13 s on one H100."]}